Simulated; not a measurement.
{"formula": "Cu13Si2", "space_group": "P-1", "property": "plasma frequency and Fermi velocity", "method": {"name": "r²SCAN", "program": "The DFT code and BoltzTraP2 26.3.1", "known_error": "In our tests on 28 metals, its plasma frequencies missed the measured ones by 13% in the median and were mostly too high, most of all in the magnets Fe and FeSn, at 1.7 and 2.6 times the measured."}, "notes": ["BoltzTraP2 interpolated the bands from 13828 irreducible k-points. The sums over the Fermi surface are at 300 K, without spin–orbit coupling. The plasma frequency is Drude's, unscreened. All electrons are taken to have one mean free path λ, which isn't calculated. Correlations that make electrons heavier are left out."], "values": {"plasma_frequency_eV": 6.0, "rms_fermi_velocity_1e5_m_per_s": 7.71, "resistivity_times_mean_free_path_1e-16_ohm_m2": 11.0, "lowest_plasma_frequency_eV": 5.73, "highest_plasma_frequency_eV": 6.3, "resistivity_times_mean_free_path_along_best_axis_1e-16_ohm_m2": 9.99, "resistivity_times_mean_free_path_along_worst_axis_1e-16_ohm_m2": 11.9}, "structure": {"cell": {"a": 4.388, "b": 6.223, "c": 6.746, "alpha": 71.04, "beta": 83.99, "gamma": 89.42}, "sites": [["Cu", "1a", 0, 0, 0], ["Cu", "2i", 0.1363, 0.2574, 0.2096], ["Cu", "2i", 0.2011, 0.3995, 0.807], ["Cu", "2i", 0.2632, 0.528, 0.3997], ["Cu", "2i", 0.334, 0.6632, 0.9968], ["Cu", "2i", 0.386, 0.8036, 0.5933], ["Cu", "2i", 0.4668, 0.9306, 0.1982], ["Si", "2i", 0.0751, 0.1415, 0.6084]], "relaxed_in": "r²SCAN", "starting_structure": "a calculated one from the Alexandria database"}, "ground_state": {"method": "r²SCAN", "program": "dft", "energy_above_hull_meV_per_atom": 28, "magnetic_order": "none"}, "notes_on_the_results": {"notes": ["The plasma frequency is 6.30 eV at 13° from [101], 5.94 at 6° from [11−1] and 5.73 at 14° from [1−10], with a root mean square of 6.00. On their own k-mesh, these sums have 0.27 states per eV and atom at the Fermi level.", "The resistivity times λ is 9.99 × 10⁻¹⁶ Ω m² at 17° from [101], 11.4 at 15° from [11−1] and 11.9 at 6° from [1−10], with a harmonic mean of 11.0."]}, "run_times": {"this_property": ["r²SCAN single point with band energies, 43 runs (15 atoms, 288 k-points): from 30 s (bands at 322 k-points) to 65 s (bands at 576 k-points) on 16 vCPUs (AMD EPYC), summing to 32 min.", "BoltzTraP2, band interpolation and Boltzmann transport, 3 runs (15 atoms, 8 bands): from 10 s (220 irreducible k-points) to 18 s (1,732 irreducible k-points) on 4 vCPUs (Intel Xeon), summing to 40 s.", "BoltzTraP2, band interpolation and Boltzmann transport, 2 runs (15 atoms, 8 bands): 66 s (4,914 irreducible k-points) and 8.9 min (13,828 irreducible k-points) on 32 vCPUs.", "Together these used 14 vCPU-hours."]}}